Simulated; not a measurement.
{"formula": "SrLaCuGaO5", "space_group": "Cm", "property": "lattice thermal conductivity", "of": {"temperature_K": 300}, "method": {"name": "the phonons' Boltzmann equation with three-phonon, four-phonon and isotope scattering but none by spins, and wave-like tunnelling between branches, on forces from r²SCAN", "program": "The DFT code, phono3py 4.13 and FourPhonon 1.3, with our own scripts for the force constants", "known_error": "In our test of r²SCAN near 300 K on 44 crystals that are bonded in three dimensions, it lay typically 13% above single crystals' measured values and 50% above polycrystals', and one in ten was off by a factor of 2. None of those was a metal or a magnet, or held hydrogen."}, "notes": ["The crystal is taken as perfectly ordered, and any mixing of its elements on one kind of site, as in a solid solution, would usually lower the conductivity, and greatly if their masses differ widely.", "The conductivity is a mean over directions, for the perfect lattice as it is at 0 K, whether or not that survives to this temperature.", "The force constants were fitted to the forces in 142 randomly displaced supercells, with Born charges found by perturbation theory with PBEsol+U, on the crystal as relaxed in that, with a U of 7 eV on Cu.", "The forces are those of the antiferromagnetic state that was calculated, at 0 K. Heat that the spins carry is left out, and so is their scattering of phonons. That scattering would lower the lattice's part, above all where the spins are disordered. In our test at 300 K, MnF₂, MnO and MnTe, and NiO and Fe₂O₃ with a U, came out at 0.7 to 1.4 times their measured conductivities, but Cr₂O₃ at 3.4 times.", "The strongest bonds set the cubic forces' share, which says little of a loosely held atom.", "The carriers' medians are weighted by the heat that each mode carries, and that of the free path needn't be the product of the other two. These medians follow whichever modes still carry the heat, so more scattering can raise them.", "Branches are counted from the lowest at each wavevector.", "The phonons' mesh has 378 wavevectors, and a listed mode's share of the heat is that of all its equivalent wavevectors together. The modes nearest Γ also stand for the longer waves that the mesh misses, so their shares, and those of the lowest frequencies, depend on the mesh.", "Tunnelling between branches is in the conductivity, and is left out of the shares of the heat and of the medians.", "An element's sites are numbered in the order in which the structure lists them.", "The heat capacity and the diffusivity too are the vibrations' alone.", "Wavevectors q are in the reciprocal axes of the conventional cell.", "The remaining notes are on the crystal's structure and ground state.", "r²SCAN can choose the wrong magnetic order, or give one to a crystal that really has none."], "caution": "The crystal's structure or ground state is in some doubt; see the notes after the results.", "structure": {"cell": {"a": 7.674, "b": 16.535, "c": 5.326, "beta": 133.81}, "sites": [["Sr", "4b", 0, 0.1399, 0], ["La", "4b", 0.0341, 0.3531, 0.036], ["Cu", "4b", 0.0179, 0.2499, 0.5172], ["Ga", "2a", 0.0746, 0, 0.6159], ["Ga", "2a", 0.4412, 0, 0.475], ["O", "2a", 0.1321, 0, 0.0212], ["O", "2a", 0.3887, 0, 0.7805], ["O", "4b", 0.0595, 0.3998, 0.5238], ["O", "4b", 0.2655, 0.2452, 0.016], ["O", "4b", 0.2694, 0.2438, 0.5201], ["O", "4b", 0.444, 0.4015, 0.4168]], "relaxed_in": "r²SCAN", "starting_structure": "a calculated one from the Alexandria database"}, "values": {"conductivity_W_per_m_K": 2.5, "conductivity_by_axis_W_per_m_K": {"a": 2.6, "b": 2.0, "c": 2.9}, "principal_conductivities_W_per_m_K": [2.0, 2.6, 2.9], "isotopically_pure_conductivity_W_per_m_K": 2.5, "conductivity_in_100_nm_grains_W_per_m_K": 2.0, "conductivity_by_axis_within_one_100_nm_grain_W_per_m_K": {"a": 2.2, "b": 1.6, "c": 2.4}, "frequency_below_which_heat_is_carried_in_100_nm_grains_cm-1": {"50%": 61, "90%": 340}, "percent_of_heat_by_the_lowest_three_branches_in_100_nm_grains": 61, "lattice_thermal_diffusivity_mm2_per_s": 0.99, "isochoric_heat_capacity_MJ_per_m3_K": 2.52, "heat_carriers": {"median_free_path_nm": 19, "median_speed_km_per_s": 2.8, "median_lifetime_ps": 6.4, "percent_of_heat_capacity_that_carries_half_the_heat": 0.54}, "frequency_below_which_heat_is_carried_cm-1": {"50%": 53, "90%": 286}, "percent_of_heat_by_frequency_cm-1": {"0 to 50": 47, "50 to 100": 28, "100 to 150": 6, "150 to 200": 4, "200 to 250": 4, "250 to 300": 4, "300 to 350": 1, "350 to 400": 1, "400 to 450": 1, "450 to 500": 1, "over 500": 5}, "percent_of_heat_by_branch": {"1": 21, "2": 28, "3": 22, "4": 3, "5": 2, "6": 1, "7 to 54": 25}, "modes_that_carry_the_most_heat": [{"branch": 3, "at": "q = (0, 1/3, 0)", "equivalent_wavevectors": 2, "frequency_cm-1": 39, "speed_km_per_s": 5.7, "lifetime_ps": 19, "percent_of_heat": 4.8}, {"branch": 2, "at": "q = (1/7, 0, −1/9)", "equivalent_wavevectors": 2, "frequency_cm-1": 25, "speed_km_per_s": 3.5, "lifetime_ps": 32, "percent_of_heat": 3.1}, {"branch": 3, "at": "q = (1/7, 0, −1/9)", "equivalent_wavevectors": 2, "frequency_cm-1": 42, "speed_km_per_s": 5.5, "lifetime_ps": 12, "percent_of_heat": 2.9}, {"branch": 3, "at": "q = (1/7, 0, 0)", "equivalent_wavevectors": 2, "frequency_cm-1": 44, "speed_km_per_s": 4.5, "lifetime_ps": 14, "percent_of_heat": 2.8}, {"branch": 3, "at": "q = (1/7, 1/3, 0)", "equivalent_wavevectors": 4, "frequency_cm-1": 61, "speed_km_per_s": 5.1, "lifetime_ps": 7.1, "percent_of_heat": 2.8}, {"branch": 2, "at": "q = (1/7, 1/3, −1/9)", "equivalent_wavevectors": 4, "frequency_cm-1": 32, "speed_km_per_s": 3.3, "lifetime_ps": 17, "percent_of_heat": 2.5}, {"branch": 2, "at": "q = (1/7, 0, 0)", "equivalent_wavevectors": 2, "frequency_cm-1": 30, "speed_km_per_s": 3.4, "lifetime_ps": 21, "percent_of_heat": 2.4}, {"branch": 2, "at": "q = (0, 1/3, 0)", "equivalent_wavevectors": 2, "frequency_cm-1": 20, "speed_km_per_s": 3.0, "lifetime_ps": 33, "percent_of_heat": 2.3}], "heat_capacity_weighted_anharmonic_linewidth_percent_of_frequency": 3.8, "cubic_forces_at_classical_thermal_displacements_percent_of_harmonic": 19, "four_phonon_percent_of_heat_carrying_phonons_scattering": 11, "tunnelling_percent_of_conductivity": 23}, "ground_state": {"method": "r²SCAN", "program": "dft", "energy_above_hull_meV_per_atom": 10, "magnetic_order": "antiferromagnetic"}, "notes_on_the_results": {"notes": ["The direction of the lowest principal value lies along b.", "The conductivity would be 10% higher without four-phonon scattering, and unchanged in the relaxation-time approximation.", "Our own correction for the longest sound waves, which phono3py's mesh samples poorly, gives 14% of the conductivity.", "The grains' walls are taken to scatter every phonon. The conductivity in grains includes 0.56 W/(m K) of tunnelling, which was calculated again with the walls' scattering added to the modes' widths. The values by axis within one grain include tunnelling.", "Tunnelling isn't calculated again for the mean values without four-phonon scattering and with one isotope of each element, but is held at 0.56 W/(m K).", "By the fitted force constants, the lowest optical mode at Γ is 90 cm⁻¹, moving the atoms mostly along c, with 39% of its kinetic energy on Ga (20% on Ga2 and 18% on Ga1), 33% on O (16% on O3) and 23% on La; and the lowest mode of the waves that double the cell, at q = (1/2, 1/2, 0), is 41 cm⁻¹, with 36% of its kinetic energy on La, 28% on O (12% on O6) and 24% on Sr. A mode can be low because its atoms are heavy, so these shares needn't show which atom is held most loosely.", "A separate calculation of its harmonic spectrum, by frozen waves, found no imaginary mode at its own wavevectors.", "The remaining notes are on the crystal's structure and ground state.", "Without a U, the gap in r²SCAN of a compound with moments on an open d shell can be several times too narrow."]}, "run_times": {"this_property": ["Drawing of randomly displaced supercells: 4 s on 4 vCPUs (AMD EPYC).", "r²SCAN single point, 146 runs (spin-polarised): from 15 s (54 atoms, 12 k-points) to 1.9 min (90 atoms, 2×2×2 k-mesh) on 16 vCPUs, summing to 2.0 h.", "PBEsol+U single point, 4 runs (18 atoms, spin-polarised): from 18 s (24 k-points, light settings) to 55 s (36 k-points) on 4 vCPUs (Intel Xeon), summing to 2.3 min.", "PBEsol+U single point (18 atoms, 147 k-points, spin-polarised): 36 s on 16 vCPUs (Intel Xeon).", "PBEsol+U search for the lowest filling of the orbitals, 2 runs (18 atoms, 9 k-points, spin-polarised, light settings): 23 to 40 s each on 4 vCPUs (Intel Xeon).", "PBEsol+U relaxation (18 atoms, 36 k-points, spin-polarised, 6 steps): 56 s on 16 vCPUs (Intel Xeon).", "PBEsol+U single point with band energies, 3 runs (18 atoms, 147 k-points, spin-polarised): from 45 s (bands at 80 k-points) to 66 s (bands at 30 k-points) on 16 vCPUs (Intel Xeon), summing to 2.9 min.", "PBEsol+U DFPT permittivity and Born charges with their ground state (18 atoms, 75 k-points, further k-points of its own for the field's response, spin-polarised): 5.0 min on 16 vCPUs (Intel Xeon).", "phono3py and FourPhonon, phonon Boltzmann transport with three-phonon scattering and randomly sampled four-phonon processes, after a fit of force constants to given forces (18 atoms, 378 three-phonon q-points): 10 min on 16 vCPUs (AMD EPYC).", "Together these used 37 vCPU-hours."]}}